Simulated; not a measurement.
{"material": "amorphous SiO₂/largely crystalline HfO₂ with an oxide layer of 50% Ga and 50% Li", "family": "dipole layers between amorphous silica and largely crystalline hafnia", "design": {"dopant": "Li", "codopant": "Ga", "share": 50}, "added_cations_1e14_per_cm2": {"Ga": 3.63, "Li": 3.63}, "method": "Learned potentials made this structure. NEP89 quenched the two films, and PET-MAD relaxed them, and then, with every mass set to 25 u, melted the middle of the stack at 5000 K, held it at 3200 K for 4.5 ps, cooled it to 1400 K in 9 ps and then to 100 K, and relaxed it. r²SCAN at 500 eV (PAW, Γ point, dipole correction) then relaxed it for up to 12 steps, towards 0.12 eV/Å. Atoms tagged 0 stayed where the potentials put them, and those tagged 2 moved as one body. The undoped stacks' and crystalline oxides' values were calculated beforehand in the DFT code, with the same PAW files. A threshold shift is the vacuum step of a blank, which is the same stack with a layer of HfO₂, less this stack's.", "check_against_measurements": "This method missed its check: for six elements, differences between mean shifts were 0.32 V off, where 0.25 was allowed and predicting no change gives 0.44. That supports a large change's direction, and not its size. The other quantities are unchecked. No measured shift was compared for Ga. No measured shift was compared for Li.", "limits": "There is no silicon channel, gate metal or fixed charge, and the layer was put at the interface by hand. The potentials have no explicit long-range electrostatics. PET-MAD's energies favour large dipoles more than r²SCAN's do, so it probably exaggerates differences between layers. The slab's free faces can set its gap. The melt's height is fixed by an assumed volume for each oxide, which the added thickness mostly repeats.", "note": "This is one small glass. Its step scatters from glass to glass by 0.6 to 1.2 V, depending on the layer, so only the mean of many is a prediction. A state's shares are as the DFT code divides it among the atoms, and another division would give other shares.", "zero_of_the_shifts": "The blank only adds HfO₂ to HfO₂, which should shift nothing, yet its vacuum step lies 0.26 ± 0.05 V from that of the stack with no layer, for an unknown cause. So the zero of these shifts is unsure by about that much, and those from the blank were mostly more negative than the measured ones.", "threshold_shift_of_all_cells_V": {"mean": -0.603, "standard_error": 0.082, "cells": 127, "mean_from_the_stack_with_no_layer": -0.336}, "r2SCAN": {"vacuum_step_hafnia_less_silica_eV": -0.51, "slab_gap_eV": 3.967, "highest_filled_state_shares": {"Si": 0.0, "O": 0.95, "Hf": 0.04, "Li": 0.0, "Ga": 0.0}, "lowest_empty_state_shares": {"Si": 0.01, "O": 0.45, "Hf": 0.49, "Li": 0.01, "Ga": 0.03}, "threshold_shift_V": -1.183, "largest_force_left_eV_per_angstrom": 0.077, "dopants": {"Ga": {"effective_coordination_number": 4.14, "oxygen_bond_angstrom": 1.863, "share_of_its_oxygens_on_Si": 0.67, "share_of_its_oxygens_on_Hf": 0.33}, "Li": {"effective_coordination_number": 3.02, "oxygen_bond_angstrom": 1.984, "share_of_its_oxygens_on_Si": 0.62, "share_of_its_oxygens_on_Hf": 0.62}}, "Si_O_Si_bridges": 38, "oxygens_on_one_Si": 20, "O_O_bonds": 0}, "structure_from_the_learned_potentials": {"cell_angstrom": [10.5, 10.5, 28.0], "elements": "Si O O O O O Si O O O O O Si Si O Si O O O Si O O O Si O Si Si Si O O Si Si O Si Si Si O O O Si Si O Si O O Si O O O O O Si O Si O O O O Si O Si O Si O O O O O O O O O O O O O O O Hf Hf O O O O O Hf Hf Hf Hf O O O O O O O Hf O Hf Hf O Hf O Hf Hf O O O O O Hf O O O O O O Hf O O O Hf O O Hf Hf O Hf O O Hf O Hf Hf O Hf O O O O O O Hf Hf O Li Li O Ga Ga Ga Li O O O O Li Ga O O", "tags": "1101111100111111100001001000011101100010000010000010101010100010111001111112221212212121112122112122222122211121121221121211111222122122111222111111111111111111", "positions_angstrom": [[0.025, 2.11, 11.719], [9.976, 5.894, 11.151], [5.498, 1.942, 7.78], [4.629, 5.502, 16.145], [4.827, 1.665, 14.478], [3.506, 7.573, 10.21], [2.434, 6.665, 9.477], [3.665, 10.178, 11.85], [8.62, 5.064, 6.68], [3.021, 6.167, 7.986], [3.984, 1.422, 9.844], [9.056, 1.916, 12.371], [7.022, 8.724, 10.828], [4.451, 2.911, 13.515], [9.284, 4.396, 16.739], [3.399, 4.539, 15.764], [5.845, 8.349, 11.839], [2.45, 4.68, 5.777], [6.457, 4.384, 8.009], [3.416, 8.642, 6.241], [3.221, 0.674, 7.42], [8.177, 5.704, 9.28], [1.993, 8.897, 7.037], [6.089, 3.212, 6.957], [1.177, 5.94, 13.057], [8.752, 9.887, 7.302], [2.376, 6.126, 6.471], [6.188, 8.374, 7.792], [5.011, 3.895, 5.954], [5.92, 1.152, 11.653], [0.846, 5.173, 11.658], [4.3, 1.083, 11.418], [9.232, 0.253, 6.002], [8.4, 6.02, 10.843], [1.726, 7.406, 13.562], [0.744, 7.982, 7.563], [3.233, 3.182, 7.772], [9.786, 8.64, 7.474], [1.057, 7.554, 9.112], [7.53, 5.58, 7.796], [8.826, 3.444, 6.581], [0.48, 1.343, 7.62], [0.002, 1.269, 6.06], [3.533, 9.895, 5.21], [0.918, 8.558, 12.706], [3.462, 3.5, 6.173], [7.404, 2.807, 6.11], [4.726, 8.61, 7.174], [8.807, 0.345, 8.621], [3.287, 2.171, 5.266], [6.128, 6.39, 13.951], [3.953, 1.818, 8.321], [1.118, 1.027, 12.111], [2.821, 0.724, 5.813], [1.207, 0.427, 16.787], [9.991, 2.781, 5.653], [3.672, 2.341, 12.222], [9.069, 2.975, 8.123], [6.771, 4.996, 13.418], [6.768, 6.92, 7.374], [9.789, 1.638, 8.68], [0.836, 6.633, 6.633], [10.214, 0.591, 16.073], [7.237, 9.408, 7.128], [1.93, 5.461, 10.471], [10.329, 1.943, 10.115], [0.588, 3.625, 11.948], [3.229, 7.18, 5.56], [1.272, 0.677, 5.299], [8.239, 7.639, 10.957], [5.738, 3.785, 13.073], [6.298, 8.697, 9.361], [3.614, 5.391, 19.099], [1.303, 8.49, 18.031], [6.495, 0.221, 17.315], [10.067, 5.428, 22.74], [2.01, 5.434, 22.78], [7.578, 3.686, 20.972], [9.866, 3.625, 18.633], [0.862, 0.179, 22.36], [7.793, 4.342, 14.49], [10.104, 3.678, 20.783], [2.011, 8.928, 22.78], [7.806, 10.1, 11.074], [4.811, 5.44, 22.721], [5.088, 10.344, 18.616], [3.442, 8.933, 21.245], [5.06, 3.981, 18.499], [0.142, 5.752, 16.28], [0.722, 5.584, 18.144], [4.813, 1.94, 22.723], [9.649, 2.055, 16.44], [10.104, 7.18, 20.784], [4.853, 7.185, 20.763], [3.997, 1.833, 19.016], [3.912, 7.836, 16.73], [8.695, 5.436, 21.268], [3.472, 3.904, 14.293], [8.694, 1.936, 21.267], [0.862, 7.181, 22.362], [7.58, 7.188, 20.972], [6.103, 0.188, 22.355], [4.812, 8.938, 22.719], [2.283, 8.99, 16.451], [0.863, 3.68, 22.362], [2.324, 0.18, 20.962], [4.852, 3.683, 20.767], [6.071, 8.491, 18.748], [8.797, 5.583, 19.176], [5.446, 9.14, 14.865], [6.104, 3.687, 22.354], [3.307, 7.526, 13.262], [6.948, 7.716, 16.356], [7.252, 5.438, 22.784], [1.873, 4.963, 15.841], [2.326, 3.683, 20.965], [10.067, 8.936, 22.739], [7.577, 0.726, 12.867], [7.838, 9.496, 13.785], [2.014, 1.93, 22.779], [9.425, 7.168, 17.076], [6.104, 7.188, 22.352], [6.058, 5.817, 18.506], [8.802, 8.599, 19.142], [7.601, 7.161, 18.223], [7.882, 2.988, 15.952], [3.625, 8.986, 19.158], [3.443, 1.933, 21.248], [7.254, 1.939, 22.79], [7.576, 0.19, 20.973], [2.531, 1.817, 17.622], [7.252, 8.939, 22.785], [3.442, 5.435, 21.247], [4.455, 7.18, 18.633], [2.323, 7.183, 20.96], [8.694, 8.939, 21.266], [6.504, 3.288, 17.349], [1.132, 2.745, 18.494], [3.759, 0.101, 16.922], [4.851, 0.186, 20.766], [10.072, 1.93, 22.736], [10.102, 0.176, 20.78], [10.485, 7.342, 18.809], [7.379, 9.753, 15.77], [2.592, 9.985, 14.601], [8.823, 0.156, 18.617], [10.203, 8.118, 11.279], [7.459, 1.292, 14.881], [4.3, 0.044, 14.998], [1.211, 10.288, 13.383], [4.001, 8.374, 11.773], [6.92, 0.817, 9.922], [9.16, 10.022, 16.696], [1.319, 7.554, 15.174], [10.387, 0.302, 14.514], [8.787, 2.096, 19.149], [6.561, 8.167, 13.48], [5.319, 7.169, 15.495], [7.506, 5.289, 11.953], [3.632, 3.362, 16.935]]}, "structure_after_r2SCAN": {"cell_angstrom": [10.5, 10.5, 28.0], "elements": "Si O O O O O Si O O O O O Si Si O Si O O O Si O O O Si O Si Si Si O O Si Si O Si Si Si O O O Si Si O Si O O Si O O O O O Si O Si O O O O Si O Si O Si O O O O O O O O O O O O O O O Hf Hf O O O O O Hf Hf Hf Hf O O O O O O O Hf O Hf Hf O Hf O Hf Hf O O O O O Hf O O O O O O Hf O O O Hf O O Hf Hf O Hf O O Hf O Hf Hf O Hf O O O O O O Hf Hf O Li Li O Ga Ga Ga Li O O O O Li Ga O O", "tags": "1101111100111111100001001000011101100010000010000010101010100010111001111112221212212121112122112122222122211121121221121211111222122122111222111111111111111111", "positions_angstrom": [[0.03, 2.13, 11.708], [9.98, 5.921, 11.147], [5.498, 1.942, 7.78], [4.574, 5.544, 16.005], [4.835, 1.708, 14.399], [3.504, 7.564, 10.222], [2.436, 6.665, 9.474], [3.658, 10.173, 11.845], [8.62, 5.064, 6.68], [3.021, 6.167, 7.986], [4.004, 1.383, 9.827], [9.063, 1.924, 12.352], [7.024, 8.742, 10.81], [4.406, 2.942, 13.448], [9.231, 4.432, 16.667], [3.341, 4.571, 15.681], [5.854, 8.367, 11.83], [2.45, 4.68, 5.777], [6.457, 4.384, 8.009], [3.416, 8.642, 6.241], [3.221, 0.674, 7.42], [8.197, 5.711, 9.263], [1.993, 8.897, 7.037], [6.089, 3.212, 6.957], [1.198, 5.97, 13.021], [8.752, 9.887, 7.302], [2.376, 6.126, 6.471], [6.188, 8.374, 7.792], [5.011, 3.895, 5.954], [5.908, 1.16, 11.663], [0.848, 5.187, 11.641], [4.296, 1.076, 11.409], [9.232, 0.253, 6.002], [8.408, 6.04, 10.823], [1.738, 7.432, 13.533], [0.744, 7.982, 7.563], [3.233, 3.182, 7.772], [9.786, 8.64, 7.474], [1.063, 7.555, 9.109], [7.53, 5.58, 7.796], [8.826, 3.444, 6.581], [0.48, 1.343, 7.62], [0.002, 1.269, 6.06], [3.533, 9.895, 5.21], [0.955, 8.579, 12.652], [3.462, 3.5, 6.173], [7.404, 2.807, 6.11], [4.726, 8.61, 7.174], [8.807, 0.345, 8.621], [3.287, 2.171, 5.266], [6.15, 6.429, 13.899], [3.953, 1.818, 8.321], [1.135, 1.048, 12.061], [2.821, 0.724, 5.813], [1.199, 0.468, 16.729], [9.991, 2.781, 5.653], [3.642, 2.352, 12.156], [9.069, 2.975, 8.123], [6.729, 5.022, 13.352], [6.768, 6.92, 7.374], [9.789, 1.638, 8.68], [0.836, 6.633, 6.633], [10.215, 0.627, 16.002], [7.237, 9.408, 7.128], [1.923, 5.446, 10.442], [10.325, 1.973, 10.104], [0.574, 3.648, 11.95], [3.229, 7.18, 5.56], [1.272, 0.677, 5.299], [8.243, 7.658, 10.934], [5.634, 3.88, 12.978], [6.283, 8.689, 9.356], [3.584, 5.435, 19.021], [1.291, 8.518, 17.969], [6.495, 0.23, 17.257], [10.045, 5.472, 22.668], [1.988, 5.478, 22.707], [7.556, 3.729, 20.899], [9.846, 3.671, 18.57], [0.84, 0.222, 22.288], [7.724, 4.307, 14.407], [10.082, 3.721, 20.711], [1.989, 8.971, 22.707], [7.794, 10.123, 11.036], [4.789, 5.484, 22.649], [5.08, 10.384, 18.553], [3.42, 8.976, 21.173], [5.018, 4.02, 18.432], [0.086, 5.794, 16.21], [0.681, 5.627, 18.059], [4.791, 1.983, 22.651], [9.634, 2.086, 16.352], [10.082, 7.223, 20.711], [4.831, 7.228, 20.69], [3.969, 1.883, 18.951], [3.909, 7.886, 16.658], [8.673, 5.479, 21.195], [3.376, 3.874, 14.235], [8.672, 1.979, 21.195], [0.84, 7.224, 22.29], [7.558, 7.231, 20.9], [6.081, 0.232, 22.283], [4.79, 8.981, 22.647], [2.276, 9.029, 16.4], [0.841, 3.723, 22.29], [2.302, 0.224, 20.889], [4.83, 3.727, 20.694], [6.047, 8.522, 18.683], [8.772, 5.628, 19.108], [5.458, 9.188, 14.791], [6.082, 3.73, 22.282], [3.332, 7.532, 13.272], [6.916, 7.738, 16.295], [7.23, 5.481, 22.712], [1.822, 5.012, 15.757], [2.304, 3.727, 20.892], [10.045, 8.98, 22.667], [7.591, 0.728, 12.859], [7.888, 9.496, 13.742], [1.991, 1.973, 22.707], [9.394, 7.215, 17.006], [6.082, 7.231, 22.279], [6.019, 5.847, 18.408], [8.779, 8.64, 19.073], [7.568, 7.188, 18.166], [7.85, 3.006, 15.902], [3.607, 9.036, 19.079], [3.421, 1.976, 21.175], [7.232, 1.983, 22.717], [7.554, 0.233, 20.901], [2.511, 1.861, 17.561], [7.229, 8.982, 22.713], [3.42, 5.478, 21.175], [4.431, 7.224, 18.564], [2.301, 7.226, 20.888], [8.672, 8.982, 21.194], [6.462, 3.321, 17.286], [1.112, 2.787, 18.421], [3.762, 0.144, 16.861], [4.829, 0.229, 20.694], [10.049, 1.973, 22.664], [10.08, 0.22, 20.708], [10.456, 7.387, 18.737], [7.394, 9.757, 15.732], [2.605, 10.025, 14.555], [8.845, 0.199, 18.562], [10.207, 8.137, 11.267], [7.44, 1.284, 14.844], [4.313, 0.091, 14.957], [1.24, 10.311, 13.333], [4.014, 8.374, 11.776], [6.903, 0.864, 9.932], [9.17, 10.051, 16.628], [1.303, 7.606, 15.126], [10.403, 0.329, 14.447], [8.77, 2.138, 19.069], [6.62, 8.18, 13.449], [5.285, 7.216, 15.411], [7.493, 5.295, 11.9], [3.586, 3.42, 16.87]]}, "run_times": ["melt and quench of 2 cells with the learned potential PET-MAD, 64 runs (160 atoms): 3,092 to 6,317 s each on 4 vCPUs (AMD EPYC, Intel Xeon).", "r²SCAN relaxation, 128 runs (160 atoms): 94 to 675 s each on 16 vCPUs (AMD EPYC, Intel Xeon).", "HSE06 single point, 4 runs (160 atoms): 408 to 799 s each on 16 vCPUs (AMD EPYC, Intel Xeon)."]}